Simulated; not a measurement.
{"formula": "MoO3", "space_group": "Pnma", "property": "a dopant's or impurity's charge states, levels and formation energy", "of": {"defect": "interstitial Al"}, "series": ["Guests between the atoms in MoO3 (Pnma)", "Al between the atoms in different crystals"], "results": {"r²SCAN+rVV10": {"method": {"name": "r²SCAN+rVV10 supercell at one k-point, searched from several starting structures in PBEsol, corrected for its size, and set against HSE06's band edges, with the energies of the states that are stable or nearly so from a larger supercell of 256 atoms", "program": "VASP 6.6.1 for the supercells and the alignment of the band edges, and our DFT code for the host's permittivities, gap in HSE06 and competing phases, with our own scripts for the search, the relaxations and the size correction", "known_error": "As it's run here, against 10 measured levels of interstitials (all in Si or Ge), this method was 0.08 eV off on average, or 7% of the gap (18% at worst), where guessing mid-gap is 27% off. Any that it didn't find in the gap (2) count as at its edge. That passed our mark. The tests of the method as it's run here weren't blind: the calculation, and our rules for which values count, were refined after results on those cases had been seen, though nothing was fitted to them. Formation energies were checked only for 8 interstitial 3d metals in Si, and were 0.43 eV (16%) from measured ones on average, and mostly too low.", "formation_energies": "They are VASP's, all lowered by 0.11 eV, which is our DFT code's difference from it on single points at a charge of +3, each with its own elements. That is because VASP's PAW files here are lighter."}, "values": {"host_band_gap_in_HSE06_eV": 3.25, "stable_charges": null, "transition_levels": [{"charges": "+3/+2", "above_valence_band_eV": null, "below_conduction_band_eV": null}, {"charges": "+2/+1", "above_valence_band_eV": null, "below_conduction_band_eV": null}, {"charges": "+1/0", "above_valence_band_eV": null, "below_conduction_band_eV": null}], "formation_energy_with_fermi_level_at_valence_band_top_eV": {"+3": -5.42, "+2": null, "+1": -1.36, "0": null}, "formation_energy_with_fermi_level_in_mid_gap_eV": null, "growth_for_these_energies": {"favours_the_defect": "most", "chemical_potentials_from_elements_at_0_K_eV": {"Al": -6.17}, "in_equilibrium_with": ["solid Mo₈O₂₃ from the Materials Project", "solid Al₂Mo₃O₁₂ from the Materials Project"]}, "unpaired_electrons": {"+3": 0, "+2": 1, "+1": 0}}, "bader_charges": {"method": "Bader's partition of r²SCAN+rVV10's density in our DFT code, on VASP's structures and spins, in units of e. They are usually much smaller than formal charges.", "by_the_cell's_charge": {"+3": {"guest": 2.6, "nearest_neighbours": [{"element": "O", "count": 5, "mean_charge": -1.11, "in_the_perfect_crystal": -0.78}]}, "+1": {"guest": 2.58, "nearest_neighbours": [{"element": "O", "count": 5, "mean_charge": -1.33, "in_the_perfect_crystal": -1.02}]}}}, "second_code": {"method": "Our DFT code repeated the stable states in r²SCAN+rVV10 as single points on VASP's structures and spins, with its own PAW files and its own energies of the elements. It then searched each for a lower electronic state, with the spin free and the atoms held. The structures, the band edges, any change in a larger supercell and any hydrogen-like estimate are taken from the first calculation, so those aren't checked. For a localised carrier only the closed shell at its structure was repeated, since its energy is taken from that.", "search_by_charge": {"+3": "It found no state more than 0.05 eV lower.", "+1": "It found no state more than 0.05 eV lower."}}}, "HSE06": {"method": {"name": "HSE06 supercell at one k-point, with the atoms relaxed from where r²SCAN+rVV10 left them after a search in PBEsol, and also from where the other hybrid did, and corrected for its size, with r²SCAN+rVV10's changes of energy in a larger supercell of 256 atoms", "program": "Our DFT code, after the semilocal runs in VASP 6.6.1, with our own scripts for the search, the relaxations and the size correction", "known_error": "As it's run here, against 9 measured levels of interstitials (all in Si or Ge), this method was 0.13 eV off on average, or 12% of the gap (28% at worst), where guessing mid-gap is 26% off. Any that it didn't find in the gap (2) count as at its edge. That missed our pass mark, since it lacked over a fifth of the levels. It gave no value for 1 more. The tests of the method as it's run here weren't blind: the calculation, and our rules for which values count, were refined after results on those cases had been seen, though nothing was fitted to them."}, "values": {"host_band_gap_eV": 3.52, "stable_charges": [3, 2, 1, 0], "transition_levels": [{"charges": "+3/+2", "above_valence_band_eV": 2.2, "below_conduction_band_eV": 1.32}, {"charges": "+2/+1", "above_valence_band_eV": 2.45, "below_conduction_band_eV": 1.06}, {"charges": "+1/0", "above_valence_band_eV": 2.66, "below_conduction_band_eV": 0.86}], "capture_of_a_carrier": {"charge_before": 2, "captures": "hole", "zero_phonon_line_eV": 2.2, "relaxation_energy_eV": 0.67, "mean_phonon_energy_meV": 88, "huang_rhys_factor": 7.7, "classical_barrier_to_nonradiative_capture_eV": 0.86, "emission_peak_if_radiative_eV": 1.52, "emission_width_at_300_K_eV": 0.59}}}, "DD-RSH-CAM": {"method": {"name": "DD-RSH-CAM supercell at one k-point, with the atoms relaxed from where r²SCAN+rVV10 left them after a search in PBEsol, and also from where the other hybrid did, and corrected for its size, with r²SCAN+rVV10's changes of energy in a larger supercell of 256 atoms", "program": "Our DFT code, after the semilocal runs in VASP 6.6.1, with our own scripts for the search, the relaxations and the size correction", "known_error": "As it's run here, against 9 measured levels of interstitials (all in Si or Ge), this method was 0.23 eV off on average, or 20% of the gap (54% at worst), and mostly too high, where guessing mid-gap is 26% off. Any that it didn't find in the gap (2) count as at its edge. That missed our pass mark, since it lacked over a fifth of the levels. It gave no value for 1 more. The tests of the method as it's run here weren't blind: the calculation, and our rules for which values count, were refined after results on those cases had been seen, though nothing was fitted to them."}, "values": {"host_band_gap_eV": 4.65, "stable_charges": null, "transition_levels": [{"charges": "+3/+2", "above_valence_band_eV": 2.78, "below_conduction_band_eV": 1.87}, {"charges": "+2/0", "above_valence_band_eV": null, "below_conduction_band_eV": null}], "capture_of_a_carrier": {"charge_before": 2, "captures": "hole", "zero_phonon_line_eV": 2.78, "relaxation_energy_eV": 0.84, "mean_phonon_energy_meV": 91, "huang_rhys_factor": 9.2, "classical_barrier_to_nonradiative_capture_eV": 1.13, "emission_peak_if_radiative_eV": 1.94, "emission_width_at_300_K_eV": 0.67}}}}, "agreement": "This defect has no settled list of stable charges in r²SCAN+rVV10 or DD-RSH-CAM, so the functionals aren't compared on those, or on whether it has donor or acceptor levels. The one level that can be compared is (+3/+2): HSE06 and DD-RSH-CAM put it 63% and 60% of the way up their gaps, and differ by 3% of the gap. Levels that aren't settled in r²SCAN+rVV10 and DD-RSH-CAM are left out of this comparison, and may differ more. These results aren't independent: the hybrids start from r²SCAN+rVV10's structures and spins, or from each other's, and try no other charge, and r²SCAN+rVV10 takes HSE06's band edges.", "formation_energy_from_the_elements_in_mid_gap": {"about": "The guest comes from its element at 0 K, and any atom that it replaces returns to its own, so no compound limits their chemical potentials. The Fermi level is in the middle of HSE06's gap, and each method has its own lowest charge there. The elements have r²SCAN's structures and magnetic orders in each method, but for weak moments and moves worth under 0.05 eV, and any change that r²SCAN found in a larger supercell is added in each. Unless it's noted otherwise, the r²SCAN and rev-vdW-DF2 values are VASP's, shifted by our DFT code's difference from it on single points in r²SCAN. The HSE06 value comes from the same code and supercells as its levels, with no dispersion forces. The rev-vdW-DF2 value comes from single points in VASP on r²SCAN's structures and spins, at each charge within 0.5 eV of the lowest in r²SCAN. HSE06's and rev-vdW-DF2's formation energies haven't been checked against measurements.", "r²SCAN+rVV10": {"no_value": "It isn't settled in this method."}, "HSE06": {"program": "our DFT code", "charge": 3, "energy_eV": -6.45, "by_charge_with_fermi_level_at_valence_band_top_eV": {"+3": -11.73, "+2": -9.54, "+1": -7.08, "0": -4.42}}, "rev-vdW-DF2": {"no_value": "It isn't settled in this method."}}, "explaining_quantities": {"about": "These are for the first supercell, and the charges that came out stable, except those whose energy is only an estimate. Each functional relaxes from the last one's structure, and stops once it's predicted to gain under 8 meV more (16 in r²SCAN, after its first step), so distances may be a few hundredths of an Å off its own minimum, or still the last one's. One k-point can split bonds that should be equal, by as much as 6% for a soft centre in a narrow gap, and so a splitting of that size doesn't show a real distortion. A guest's move off its site may be false too. Orbitals are Kohn–Sham ones at the supercell's one k-point, which misses the band edges, and count from that functional's own valence-band top with no correction for the cell's charge, so they aren't transition levels. The nearest atoms needn't all be bonded.", "host_band_edges_on_r²SCAN+rVV10's_structure_with_the_mean_potentials_aligned": {"r²SCAN+rVV10": {"valence_band_top_eV": 0.0, "conduction_band_bottom_eV": 2.3}, "HSE06": {"valence_band_top_eV": -0.65, "conduction_band_bottom_eV": 2.59}}, "host_static_permittivity_in_r²SCAN_principal_values": [6.6, 11.2, 29.5], "r²SCAN+rVV10": {"moments_and_shares": "within VASP's atomic spheres", "by_charge": {"+3": {"is_settled": false, "nearest_atoms_Å": {"O": [1.77, 1.77, 1.81, 1.85, 1.91]}, "largest_move_of_a_host_atom_Å": 0.34, "the_cell's_moment_μB": 0, "highest_filled_orbital": {"eV": -0.05, "percent_on_the_guest": 0}, "lowest_empty_orbital": {"eV": 1.84, "percent_on_the_guest": 0}}, "+2": {"is_settled": false, "nearest_atoms_Å": {"O": [1.76, 1.79, 1.79, 1.86, 1.89]}, "largest_move_of_a_host_atom_Å": 0.44, "percent_of_the_trapped_carrier_on_the_guest": 0}, "+1": {"is_settled": false, "nearest_atoms_Å": {"O": [1.77, 1.77, 1.83, 1.86, 1.86]}, "largest_move_of_a_host_atom_Å": 0.39, "the_cell's_moment_μB": 0, "highest_filled_orbital": {"eV": 1.41, "percent_on_the_guest": 0}, "lowest_empty_orbital": {"eV": 2.04, "percent_on_the_guest": 0}}}}, "HSE06": {"moments_and_shares": "Hirshfeld's and Voronoi's, in our DFT code", "by_charge": {"+3": {"nearest_atoms_Å": {"O": [1.77, 1.77, 1.8, 1.84, 1.92]}, "largest_move_of_a_host_atom_Å": 0.35, "the_cell's_moment_μB": 0, "highest_filled_orbital": {"eV": -0.05, "percent_on_the_guest": 0}, "lowest_empty_orbital": {"eV": 2.99, "percent_on_the_guest": 0}}, "+2": {"nearest_atoms_Å": {"O": [1.75, 1.79, 1.79, 1.85, 1.88]}, "largest_move_of_a_host_atom_Å": 0.44, "the_cell's_moment_μB": 1, "moment_on_the_guest_μB": 0.0, "highest_filled_orbital": {"eV": 1.83, "percent_on_the_guest": 0}, "lowest_empty_orbital": {"eV": 3.35, "percent_on_the_guest": 0}}, "+1": {"nearest_atoms_Å": {"O": [1.76, 1.76, 1.82, 1.86, 1.86]}, "largest_move_of_a_host_atom_Å": 0.4, "the_cell's_moment_μB": 0, "highest_filled_orbital": {"eV": 2.02, "percent_on_the_guest": 0}, "lowest_empty_orbital": {"eV": 3.21, "percent_on_the_guest": 0}}, "0": {"nearest_atoms_Å": {"O": [1.77, 1.77, 1.78, 1.87, 1.88]}, "largest_move_of_a_host_atom_Å": 0.4, "the_cell's_moment_μB": 1, "moment_on_the_guest_μB": 0.0, "highest_filled_orbital": {"eV": 2.18, "percent_on_the_guest": 0}, "lowest_empty_orbital": {"eV": 3.54, "percent_on_the_guest": 0}}}}, "DD-RSH-CAM": {"moments_and_shares": "Hirshfeld's and Voronoi's, in our DFT code", "by_charge": {"+3": {"is_settled": false, "nearest_atoms_Å": {"O": [1.75, 1.75, 1.8, 1.82, 1.91]}, "largest_move_of_a_host_atom_Å": 0.38, "the_cell's_moment_μB": 0, "highest_filled_orbital": {"eV": -0.06, "percent_on_the_guest": 0}, "lowest_empty_orbital": {"eV": 4.07, "percent_on_the_guest": 0}}, "+2": {"is_settled": false, "nearest_atoms_Å": {"O": [1.75, 1.78, 1.78, 1.84, 1.88]}, "largest_move_of_a_host_atom_Å": 0.43, "the_cell's_moment_μB": 1, "moment_on_the_guest_μB": 0.0, "highest_filled_orbital": {"eV": 1.78, "percent_on_the_guest": 0}, "lowest_empty_orbital": {"eV": 4.51, "percent_on_the_guest": 0}}, "0": {"is_settled": false, "nearest_atoms_Å": {"O": [1.75, 1.75, 1.76, 1.85, 1.86]}, "largest_move_of_a_host_atom_Å": 0.38, "the_cell's_moment_μB": 1, "moment_on_the_guest_μB": 0.0, "highest_filled_orbital": {"eV": 2.0, "percent_on_the_guest": 0}, "lowest_empty_orbital": {"eV": 4.69, "percent_on_the_guest": 0}}}}}, "structure": {"host": {"relaxed_in": "r²SCAN+rVV10", "relaxed_by": "our DFT code", "cell": {"a": 13.764, "b": 3.678, "c": 3.904}, "sites": [["Mo", "4c", 0.1049, 0.25, 0.0773], ["O", "4c", 0.0888, 0.25, 0.5205], ["O", "4c", 0.2256, 0.25, 0.034], ["O", "4c", 0.4338, 0.25, 0.4997]], "starting_structure": "a measured one from the Crystallography Open Database"}, "defect_in_r²SCAN+rVV10": {"supercell_vectors_Å": [[0.0, 7.357, -7.807], [0.0, -7.357, -7.807], [-13.764, 0.0, 0.0]], "the_16_nearest_atoms_from_the_guest_by_charge_Å": {"+3, not settled": [["O", -0.86, -1.55, 0.0], ["O", -0.86, 1.55, 0.0], ["O", 1.8, 0.0, -0.12], ["O", 0.19, 0.0, 1.84], ["O", 0.09, 0.0, -1.91], ["Mo", 1.83, 0.0, -2.02], ["Mo", 1.89, 0.0, 2.25], ["O", -3.07, 0.0, -0.06], ["Mo", -2.59, -1.86, 0.22], ["Mo", -2.59, 1.86, 0.22], ["O", 2.27, 1.83, 1.89], ["O", 2.27, -1.83, 1.89], ["O", 2.24, 1.85, -2.07], ["O", 2.24, -1.85, -2.08], ["O", -2.65, -1.82, -1.96], ["O", -2.65, 1.83, -1.96]], "+2, not settled": [["O", 1.76, 0.0, -0.08], ["O", -0.92, -1.54, 0.02], ["O", -0.92, 1.54, 0.02], ["O", 0.12, 0.0, 1.86], ["O", 0.03, 0.0, -1.89], ["Mo", 1.77, 0.0, -2.1], ["Mo", 1.84, 0.0, 2.21], ["O", -3.14, 0.0, -0.04], ["Mo", -2.63, 1.86, 0.25], ["Mo", -2.63, -1.86, 0.25], ["O", 2.25, 1.83, 1.92], ["O", 2.25, -1.83, 1.92], ["O", 2.22, 1.87, -2.02], ["O", 2.22, -1.87, -2.03], ["O", -2.71, -1.82, -1.94], ["O", -2.71, 1.83, -1.94]], "+1, not settled": [["O", 0.47, 1.71, 0.0], ["O", 0.47, -1.71, 0.0], ["O", -1.83, 0.0, -0.04], ["O", 0.16, 0.0, 1.85], ["O", 0.17, 0.0, -1.85], ["Mo", 0.76, -1.94, 2.04], ["Mo", 0.76, 1.93, 2.05], ["O", 2.96, 0.0, -0.08], ["Mo", -2.33, 0.0, -1.84], ["Mo", 0.73, 1.92, -2.18], ["Mo", 0.73, -1.92, -2.18], ["O", -1.71, 1.83, 1.96], ["O", -1.72, -1.83, 1.96], ["Mo", -2.26, 0.0, 2.26], ["O", -1.75, 1.82, -1.99], ["O", -1.75, -1.83, -1.99]]}}}, "notes": {"on all the methods": ["Charges from +3 to −1 were calculated, in a supercell of 128 atoms whose images lie 10.7 Å apart. There, at one mean-value k-point, away from Γ, VASP relaxed 80 defect structures with PBEsol, and then, with r²SCAN+rVV10, the best at each charge that the defect held. A relaxation stops, often at its first step in the second functional, once it is predicted to gain under 4 meV more in the first or 8 meV in the second (16 after its first step), and that gain is counted. One that runs out of steps may have up to 50 meV left. The size correction (after Kumagai and Oba) uses a static permittivity of 7 to 29 by axis. Of the structures in PBEsol, 48 began from random places, at charges of +3, +2, +1 and 0, and six of these came to no usable end. Where PBEsol left other forms near the best there, the lowest few were relaxed in r²SCAN+rVV10 too. Last, six in PBEsol began from the best structure of a nearby charge. That stage found no clearly lower state that is counted. Since the first supercell's size can decide between close structures, one more of them, at a charge of +1, was relaxed in r²SCAN+rVV10 in a larger one too. No clearly lower state came of that.", "Only its likeliest places and some random ones were calculated, so a lower one may have been missed.", "A guest that takes a host atom's site, and leaves that atom between the others, can count as this defect too, but the search often misses such forms. The values aren't compared with those of the two as separate defects, which may cost less.", "Only the nearest neighbours are listed, so longer bonds may be left out.", "Every value leaves out spin–orbit coupling, which in r²SCAN+rVV10 hardly changes the host's gap.", "The host was relaxed with its symmetry kept. On a coarser k-mesh that both codes took, VASP's gap with the supercell's PAW files differs from our DFT code's in HSE06 by −0.014 eV (−0.4%), and in DD-RSH-CAM by −0.025 eV (−0.6%).", "DD-RSH-CAM's share of exact exchange comes from the electronic permittivity in r²SCAN, and wasn't made self-consistent. Fitted to the screening in the random-phase approximation on r²SCAN's bands, its inverse range is 1.38 Å⁻¹.", "The search can still miss a lower structure. In 91 settled defects of a random sample, twelve further random starting structures at each charge that they held lowered the least energy at some Fermi level by over 0.1 eV in 11, in r²SCAN's first supercell. The median of those falls was 0.4 eV (17% of the gap), and the largest 1.9 eV. Counting unstable charges too, 27 of 424 states fell by over 0.1 eV. This record's values include no such further random structures.", "To scale any error here, 0.1 eV is 3.1% of this crystal's gap in HSE06. The tests and other runs of ours that the methods' notes cite mostly used earlier builds of the programs."], "on r²SCAN+rVV10": ["Aligned by the mean electrostatic potential, HSE06's valence-band top lies 0.66 eV below r²SCAN+rVV10's, and its conduction-band bottom 0.29 eV above r²SCAN+rVV10's, whose gap is 2.30 eV with the supercell's settings. Unless it is said below, a deep level stays put while those edges move, so its depth changes by that edge's shift.", "With r²SCAN+rVV10, VASP also relaxed the states that are stable or nearly so in a larger supercell, of 256 atoms whose images lie 15.6 Å apart, and corrected them likewise. That changed their energies by +0.25 eV at +3, +0.15 eV at +2, +0.22 eV at +2 with the electron trapped and +0.26 eV at +1. The results include those changes, while the structures and the relaxation that follows a capture are the first cell's. Any other charge takes the change of the nearest one that was repeated without a trapped carrier. Counting from the valence-band top, the first cell alone gave (+3/+2) at 1.85 eV; (+2/+1) unsettled at 2.20 eV; (+1/0) not settled. Not all of that is settled. A still larger cell might move the formation energy by up to as much again, either way.", "The charges' crossing (+3/+1) lies 2.03 eV above the valence-band top. The level (+1/0) isn't settled: at a charge of 0, its electron might trap itself in so polar a crystal, and no distortion that would trap it was calculated. It isn't known whether the defect can turn negative.", "At a charge of +3, it has 5 O at 1.77 to 1.91 Å. At a charge of +1, it has 5 O at 1.77 to 1.86 Å. At a charge of +2 the defect has the localised electron. 43% of its orbital is on one Mo, with 22% in all on two more Mo nearby. The first Mo's 6 bonds to O, of 1.65 to 2.39 Å, change by between −0.09 and +0.13 Å.", "From its element at 0 K, whatever else that would form, it costs 6.17 eV less.", "The following capture's numbers are only for information, and aren't settled, since the energy of one of its two charges isn't. At a charge of +2 the defect can capture a hole from the valence-band top, which frees 1.82 eV. The atoms then move, by 2.1 amu^½ Å in mass-weighted distance, and give 0.53 eV to phonons, so the emission peaks at 1.29 eV. Of that relaxation, 0.21 eV is the correction for the cell's size, mostly for the ions' polarisation beyond it. The motion and its forces are only those within the cell. By the forces that set off that motion, the phonons' mean energy is 79 meV, and so the Huang–Rhys factor is 6.7. That makes the band 0.48 eV wide at half its height in the cold, and 0.50 eV at 300 K. The two states' parabolas cross 0.79 eV up, which is the classical barrier to capture without light. Any error in HSE06's gap passes into these energies.", "These further numbers aren't settled. A state at a charge of 0 isn't counted, since this method can't put a further, loosely held electron on the same footing as the trapped first one. If it is counted, then by r²SCAN+rVV10's own states, at +3, +2, +1 and 0, without the trapped one, (+1/0) lies 0.74 eV below the conduction-band bottom.", "At a charge of +2 the electron is loosely trapped. In our tests such ones came out up to 1.1 eV deeper than in HSE06, so that charge's energy and levels aren't settled. That charge may be the lowest in mid-gap, so the energy there isn't settled.", "These numbers aren't settled, and are only for information. The charges that came out stable are +3, +2, +1 and 0. With the Fermi level at the valence-band top, the formation energy came out at −3.60 eV at a charge of +2 and 1.80 eV or less at 0. A bound isn't a run's energy, but that of the next charge with a weakly bound carrier added. A localised carrier's energy is from an orbital of the distorted cell without it, and moves with its band edge from r²SCAN to HSE06. Counted from the valence-band top, the runs put the level (+3/+2) at 1.82 eV and the level (+2/+1) at 2.24 eV. In mid-gap the formation energy came out at −0.54 eV.", "O₂ is taken as no richer than at 1000 K and 1 bar, and all else is at 0 K. With the Fermi level less than 1.81 eV above the valence-band top its energy is below zero, so it would form until it had pushed the Fermi level back.", "In such a compound of Mo, HSE06's gap may be too wide as well as too narrow, and the levels' depths err with it. The edges' error also passes into the formation energies of charged states, and of those with a shallow or localised carrier.", "The chemical potentials rest on energies at 0 K in r²SCAN+rVV10, by our DFT code, of the elements, the host and any competing phases, each relaxed within its symmetry and searched for lower magnetic states in small cells. Those phases were picked from lists of known and predicted crystals by earlier calculations and learned potentials' estimates, so one may have been missed. Unmeasured cells that seem to be only the host with a little of the guest weren't counted.", "By these energies, which may misrank them, this crystal lies at least 24 meV per atom above another form of its formula. Competing phases that are at least four fifths that formula were raised by as much for that part of their atoms, or that difference would count many times over.", "Between the charges +3 and +1 this Al's Bader charge changes by only 0.02 e, so the carriers that make that difference probably lie mostly on the host's atoms."], "on HSE06": ["Our DFT code then relaxed the perfect cell and six of the defect's structures in HSE06, on the same lattice but without dispersion forces. The perfect cell's atoms moved by up to 0.05 Å, which gained 0.64 eV, and the defect's structures were given the same moves beforehand. The valence-band top and the gap of 3.52 eV are HSE06's by our DFT code for the crystal's own cell, whose atoms were relaxed likewise, but on a k-mesh and with its symmetry kept. That widened the gap by 0.27 eV.", "At each structure's end our DFT code searched for a lower electronic state, with the net spin free. The atoms were held in that search, so it can miss a state that is lower only once they have moved. For the states that count it found none more than 0.03 eV lower.", "At a charge of +1 the defect was also relaxed from the structure and spin that it has in DD-RSH-CAM, which gave no clearly lower state that it holds tightly.", "With r²SCAN+rVV10, VASP also relaxed the states that are stable or nearly so in a larger supercell, of 256 atoms whose images lie 15.6 Å apart, and corrected them likewise. That changed their energies by +0.25 eV at +3, +0.22 eV at +2 and +0.26 eV at +1. HSE06 wasn't run in that cell, and its energies at those charges are given the same changes. Any other charge takes the change of the nearest one that was repeated without a trapped carrier. Where its own electron is spread and not trapped, that state takes the change of the one without it.", "As the Fermi level rises through the gap, the defect's charge goes from +3 to +2, then +1, then 0. (+3/+2) lies 2.20 eV above the valence-band top and 1.32 eV below the conduction-band bottom. (+2/+1) lies 2.45 eV above the valence-band top and 1.06 eV below the conduction-band bottom. (+1/0) lies 2.66 eV above the valence-band top and 0.86 eV below the conduction-band bottom. No negative state was found to be stable in the gap.", "Counting from the valence-band top, the study from r²SCAN+rVV10's energies, in HSE06's gap of 3.25 eV on r²SCAN's structure, has (+3/+2) at 1.82 eV; (+2/+1) unsettled at 2.24 eV; (+1/0) not settled. That study's energy at a charge of +2 isn't plain r²SCAN's, whose self-interaction tends to spread a carrier. The trapped electron's energy is taken from its orbital, as calculated in the same structure without that carrier. Not all of that study's levels are settled.", "At a charge of +3, it has 5 O at 1.77 to 1.92 Å. At a charge of +2, with one unpaired electron and 53% of the atoms' spin on one Mo, it has 5 O at 1.75 to 1.88 Å. At a charge of +1, it has 5 O at 1.76 to 1.86 Å. At a charge of 0, with one unpaired electron and 45% of the atoms' spin on one Mo, it has 5 O at 1.77 to 1.88 Å.", "The defect's own relaxation in HSE06 gained 0.05 eV at +3, 0.10 eV at +2, 0.05 eV at +1 and 0.10 eV at 0. With self-interaction taken out, the study in r²SCAN traps an electron 1.43 eV from the conduction-band bottom, at a charge of +2. Methods can differ by half an eV or more on such a carrier, even on one structure.", "At a charge of +2 the defect can capture a hole from the valence-band top, which frees 2.20 eV. The atoms then move, by 2.3 amu^½ Å in mass-weighted distance, and give 0.67 eV to phonons, so the emission peaks at 1.52 eV. Of that relaxation, 0.16 eV is the correction for the cell's size, mostly for the ions' polarisation beyond it. The motion and its forces are only those within the cell. By the forces that set off that motion, the phonons' mean energy is 88 meV, and so the Huang–Rhys factor is 7.7. That makes the band 0.57 eV wide at half its height in the cold, and 0.59 eV at 300 K. The two states' parabolas cross 0.86 eV up, which is the classical barrier to capture without light. Any error in HSE06's gap passes into these energies. Stiff modes rule the phonons' mean energy, so the Huang–Rhys factor is a lower bound. This hybrid's light, as it's calculated here, wasn't checked against measurement.", "The charge +1 is stable by only 0.10 eV, which is within this method's error, so it may not be stable at all. In such a compound of Mo, HSE06's gap may be too wide as well as too narrow, and the levels' depths err with it."], "on DD-RSH-CAM": ["Our DFT code then relaxed the perfect cell and six of the defect's structures in DD-RSH-CAM, on the same lattice but without dispersion forces. The perfect cell's atoms moved by up to 0.10 Å, which gained 2.71 eV, and the defect's structures were given the same moves beforehand. The valence-band top and the gap of 4.65 eV are DD-RSH-CAM's by our DFT code for the crystal's own cell, whose atoms were relaxed likewise, but on a k-mesh and with its symmetry kept. That widened the gap by 0.53 eV. DD-RSH-CAM's share of exact exchange falls from 100% at short range to 20% at long range, which is the inverse of the crystal's electronic permittivity, and is half way between at 0.3 Å. Where a band edge is made of d levels whose shell isn't full, DD-RSH-CAM's gap can be far too wide: by 1 to 3 eV in the monoxides from MnO to NiO (Liu et al., 2020, J. Phys.: Condens. Matter 32, 015502). In our tests it is 0.7 eV too wide in TiO₂, whose shell is empty, and in LiCoO₂, whose cobalt has no moment, it is 6.5 eV where HSE06 gives 4.2.", "A carrier that is widely spread in r²SCAN isn't shown to be localised in the hybrid. Such an electron's level is less sure. The levels beside a charge of 0 aren't settled.", "At each structure's end our DFT code searched for a lower electronic state, with the net spin free. The atoms were held in that search, so it can miss a state that is lower only once they have moved. At a charge of +1 the state that counts is that search's, with opposed moments and no net spin, and lies 0.26 eV below the state with no net spin from which the search began, which is part of its gain on relaxing.", "At a charge of +1 the defect was also relaxed from the structure and spin that it has in HSE06, which gave no clearly lower state that it holds tightly.", "With r²SCAN+rVV10, VASP also relaxed the states that are stable or nearly so in a larger supercell, of 256 atoms whose images lie 15.6 Å apart, and corrected them likewise. That changed their energies by +0.25 eV at +3, +0.22 eV at +2 and +0.26 eV at +1. DD-RSH-CAM wasn't run in that cell, and its energies at those charges are given the same changes. Any other charge takes the change of the nearest one that was repeated without a trapped carrier. Where its own electron is spread and not trapped, that state takes the change of the one without it.", "As the Fermi level rises through the gap, the defect's charge seems to go from +3 to +2, then 0. (+3/+2) lies 2.78 eV above the valence-band top and 1.87 eV below the conduction-band bottom. (+2/0) isn't settled, and came out 3.29 eV above the valence-band top and 1.36 eV below the conduction-band bottom. It takes more than one electron at once, but there the charge +1 lies 0.07 eV higher, so near that a negative U isn't shown. No negative state was found to be stable in the gap.", "Counting from the valence-band top, the study from r²SCAN+rVV10's energies, in HSE06's gap of 3.2 eV, has (+3/+2) at 1.82 eV; (+2/+1) unsettled at 2.24 eV; (+1/0) not settled. That puts (+3/+2) 1.43 eV below HSE06's conduction-band bottom. That study's energy at a charge of +2 isn't plain r²SCAN's, whose self-interaction tends to spread a carrier. The trapped electron's energy is taken from its orbital, as calculated in the same structure without that carrier. Not all of that study's levels are settled.", "At a charge of +3, it has 5 O at 1.75 to 1.91 Å. At a charge of +2, with one unpaired electron and 60% of the atoms' spin on one Mo, it has 5 O at 1.75 to 1.88 Å. At a charge of 0, with one unpaired electron and 62% of the atoms' spin on three Mo, it has 5 O at 1.75 to 1.86 Å.", "The defect's own relaxation in DD-RSH-CAM gained 0.20 eV at +3, 0.34 eV at +2, 0.43 eV at +1 and 0.55 eV at 0. With self-interaction taken out, the study in r²SCAN traps an electron 1.43 eV from the conduction-band bottom, at a charge of +2. Methods can differ by half an eV or more on such a carrier, even on one structure.", "At a charge of +2 the defect can capture a hole from the valence-band top, which frees 2.78 eV. The atoms then move, by 2.5 amu^½ Å in mass-weighted distance, and give 0.84 eV to phonons, so the emission peaks at 1.94 eV. Of that relaxation, 0.15 eV is the correction for the cell's size, mostly for the ions' polarisation beyond it. The motion and its forces are only those within the cell. By the forces that set off that motion, the phonons' mean energy is 91 meV, and so the Huang–Rhys factor is 9.2. That makes the band 0.65 eV wide at half its height in the cold, and 0.67 eV at 300 K. The two states' parabolas cross 1.1 eV up, which is the classical barrier to capture without light. Any error in DD-RSH-CAM's gap passes into these energies. Stiff modes rule the phonons' mean energy, so the Huang–Rhys factor is a lower bound. This hybrid's light, as it's calculated here, wasn't checked against measurement."]}, "run_times": ["HSE06 single point, with a search for lower states, in our DFT code, 2 runs (128 to 129 atoms): 232 to 784 s each on 16 vCPUs (AMD EPYC, Intel Xeon).", "HSE06 relaxation, with a search for lower states, in our DFT code, 7 runs (128 to 129 atoms): 852 to 2,317 s each on 16 vCPUs (AMD EPYC, Intel Xeon).", "HSE06 band edges of the host in our DFT code (16 atoms): 18 s on 16 vCPUs (AMD EPYC).", "HSE06 relaxation of the host's own cell in our DFT code (16 atoms): 95 s on 8 vCPUs (AMD EPYC).", "HSE06 band edges of the host in our DFT code (16 atoms): 56 s on 8 vCPUs (AMD EPYC).", "DD-RSH-CAM single point, with a search for lower states, in our DFT code, 2 runs (128 to 129 atoms): 432 to 946 s each on 16 vCPUs (AMD EPYC, Intel Xeon).", "DD-RSH-CAM relaxation, with a search for lower states, in our DFT code, 7 runs (128 to 129 atoms): 1,158 to 9,553 s each on 16 vCPUs (AMD EPYC, Intel Xeon).", "DD-RSH-CAM band edges of the host in our DFT code (16 atoms): 22 s on 16 vCPUs (AMD EPYC).", "DD-RSH-CAM relaxation of the host's own cell in our DFT code (16 atoms): 188 s on 8 vCPUs (Intel Xeon).", "DD-RSH-CAM band edges of the host in our DFT code (16 atoms): 86 s on 8 vCPUs (AMD EPYC).", "HSE06 single point of a reference in our DFT code (1 atoms): 11 s on 8 vCPUs (AMD EPYC).", "r²SCAN+rVV10 single point, with a search for lower states, in our DFT code, 4 runs (128 to 129 atoms): 56 to 196 s each on 16 vCPUs (AMD EPYC, Intel Xeon).", "r²SCAN+rVV10 single point of a reference in our DFT code (1 atoms): 4 s on 8 vCPUs (AMD EPYC)."]}